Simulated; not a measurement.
{"fragment": "chd", "formula": "C6H8", "abbreviations": {"chd": "1,3-cyclohexadiene, C6H8"}, "face": "Mo₃Si(110)", "about": "Part of a network of reactions for the thermal atomic layer deposition of Mo3Si on itself. The slab was cut from the crystal at rev-vdW-DF2's lattice (a = 4.891 Å), and is 6.7 Å thick, with its lowest 44% of atoms held and Si outermost. In rev-vdW-DF2 it had the lowest surface energy of 15 endings of 5 low-index faces that aren't polar, each in its smallest cell, at chemical potentials midway between those of the film's equilibria with its two neighbouring solids. In rev-vdW-DF2's tests of this slab with Cl, CO and an adatom, a finer k-mesh than the energies' moved an energy of adsorption by up to 0.008 eV (0.5%), a wider cell (where the site was the same) by 0.005 eV (0.3%), and more held layers by 0.05 eV (3.1%), where the percentages are of those energies' mean size.", "method": "Plane-wave PAW DFT. rev-vdW-DF2 made the structures and vibrations, from starts that learned potentials proposed, and r²SCAN+rVV10, optB88-vdW and RPBE are single points on those structures. optB88-vdW is close kin to rev-vdW-DF2, so their agreement shows little, and RPBE has no dispersion, so it binds large fragments too weakly. A star marks what is adsorbed. Each fragment is alone in its cell on a clean face, where a film that grows is crowded and rough. Energies are electronic, with no zero-point energy unless they say so. The slab is Mo48Si24, with its lowest 32 atoms held, in a cell of 1.35 nm² by 25 Å, with a dipole correction. Its k-mesh is 2×2 shifted for structures and 3×3 shifted for energies, which are extrapolated from a Gaussian smearing of 0.2 eV. Each energy had a search for lower electronic states. rev-vdW-DF2's also tested for a magnet, and the other methods have spin only where it found one. Free molecules and solids were relaxed in rev-vdW-DF2 too, in cells and meshes of their own, and each method has one cutoff for them and the slab. Atoms count as bonded within 1.22 times the sum of their covalent radii plus 0.1 Å, and hollows of different stacking aren't told apart. Wavenumbers are with the slab held still, so by the reduced mass the stretch of a bond to one of its atoms is too low, by up to about half where that atom is much the lighter.", "search": "The learned potential PET-MAD relaxed 112 starts, which were made by docking it at random sites. It then tried 96 changes to the lowest. Another learned potential relaxed 144 more starts. DFT relaxed 5 of the proposed structures.", "known_errors": ["Against 9 binding energies of H, O and small molecules on Ru, Rh and Ir, derived from measurements, the mean absolute error was 0.33 eV (29% of the mean size) in rev-vdW-DF2, 0.49 (43%) in r²SCAN+rVV10, 0.33 (29%) in optB88-vdW and 0.29 (25%) in RPBE. In rev-vdW-DF2, all of them were too strong. RPBE's error is mostly that of NH₃ and two alkanes, which it binds too weakly or not at all. In rev-vdW-DF2, 7 differences between them of over 0.2 eV (0.61 on average) were 25% off, and 100% had the right sign. So rev-vdW-DF2 missed our pass mark (0.2 eV and 25%, with differences under 50% off and 85% right in sign). Trends between faces are barely tested. No measured case had a halogen, a precursor or a large ligand, or was on Mo or a compound.", "A random 75 early fragments were searched again, about three times as hard and from another seed. In rev-vdW-DF2 that found a state over 0.1 eV lower (3% of a mean formation energy) in 6 of them, by at most 0.8 eV. The larger ones among them had had about 50 to 65 starts on PET-MAD, where later ones have 112."], "first_starts_that_became_something_else_on_PET-MAD": {"cyclo[CCHCH2CH2CHCH]* + H*": 3, "[CH]1[CH2][CH2][CH]2[CH][CH]12*": 1}, "adsorption_energy_eV": {"reaction": "chd(g) → chd*", "rev-vdW-DF2": -1.43, "r²SCAN+rVV10": -1.52, "optB88-vdW": -1.4, "RPBE": -0.1, "range": "1.42 eV, 128% of their mean size (0.12 eV without RPBE)", "signs": "agree"}, "formation_energy_eV": {"reaction": "6 CH4(g) → chd* + 8 H2(g)", "rev-vdW-DF2": 5.12, "r²SCAN+rVV10": 5.88, "optB88-vdW": 5.1, "RPBE": 7.16, "range": "2.06 eV, 35% of their mean size (0.78 eV without RPBE)", "signs": "agree"}, "desorption": {"about": "Whole, by detailed balance with an ideal gas, assuming that every collision sticks with no barrier, on 15 sites a nm². It may react sooner. The adsorbate's atoms vibrate harmonically on a rigid slab, with imaginary modes and those under 50 cm⁻¹ raised to that, which understates the entropy of what is loosely bound.", "°C": [200, 300, 400], "rev-vdW-DF2_zero_point_change_on_adsorbing_eV": 0.02, "free_energy_of_adsorption_at_10_Pa_eV": {"rev-vdW-DF2": [-0.03, 0.26, 0.54], "r²SCAN+rVV10": [-0.12, 0.17, 0.45], "optB88-vdW": [-0.01, 0.28, 0.57]}, "log10_rate_constant_per_s": {"rev-vdW-DF2": [3.6, 6.2, 8.0], "r²SCAN+rVV10": [2.7, 5.4, 7.3], "optB88-vdW": [3.9, 6.4, 8.1], "range": [1.2, 1.0, 0.8]}, "unbound_at_this_structure_or_too_weakly_bound_for_a_rate_in": ["RPBE"]}, "in_rev-vdW-DF2": {"bonded": "C to 1 Si (×2)", "bonds_to_the_slab_Å": {"C5–Si(s)": [1.95], "C13–Si(s)": [2.02]}, "own_bonds_Å": {"C1–C3": 1.37, "C3–C5": 1.5, "C5–C7": 1.53, "C7–C10": 1.53, "C1–C13": 1.47, "C10–C13": 1.54}, "bader_charge_e": -1.11, "bader_charges_e": {"C1": -0.04, "C3": -0.14, "C5": -0.55, "C7": 0.05, "C10": 0.04, "C13": -0.49}, "work_function_eV": {"clean": 4.7, "with_it": 4.25}, "largest_move_of_a_slab_atom_Å": 0.2, "wavenumbers_cm-1": "88 119 144 206 225 236 347 427 515 529 588 675 733 798 845 895 912 922 978 988 1055 1065 1071 1131 1179 1188 1267 1290 1293 1312 1349 1370 1421 1520 2688 2901 2937 2950 2951 2978 3000 3045", "poses_and_their_eV_above_it_on_the_structures_mesh": [["C to 1 Si (×2)", 0.0], ["C to 1 Mo (×2); C to 1 Si (×2); H to 1 Mo", 0.11], ["C to 1 Mo (×3); C to 1 Si", 0.11], ["C to 1 Mo (×2); C to 1 Si", 0.13], ["C to 1 Mo (×2); C to 1 Si (×2); H to 1 Mo", 0.26]], "structure_Å": "C1 0.00 0.00 2.04; H2 0.94 -0.55 2.13; C3 0.04 1.37 1.97; H4 1.00 1.88 2.12; C5 -1.23 2.17 2.00; H6 -1.05 3.14 2.48; C7 -2.34 1.42 2.76; H8 -3.29 1.96 2.69; H9 -2.05 1.41 3.83; C10 -2.53 -0.03 2.30; H11 -3.13 -0.59 3.04; H12 -3.18 0.02 1.39; C13 -1.23 -0.80 2.00; H14 -1.12 -1.69 2.65; Si(s) -1.49 2.61 0.12; Si(s) -1.40 -1.59 0.15"}, "run_times": ["a search for a fragment's poses with the learned potential PET-MAD (86 atoms): 698 s on 16 vCPUs (AMD EPYC).", "relaxations with a learned potential, and not DFT (86 atoms): 16 s on one shared H100.", "rev-vdW-DF2 relaxation of a slab, 6 runs (72 to 86 atoms): 31 to 211 s each on 16 vCPUs (AMD EPYC, Intel Xeon).", "rev-vdW-DF2 single point on a slab, with a search for lower electronic states, 3 runs (72 to 86 atoms): 15 to 872 s each on 16 vCPUs (AMD EPYC, Intel Xeon).", "r²SCAN+rVV10 single point on a slab, with a search for lower electronic states, 2 runs (72 to 86 atoms): 108 to 498 s each on 16 vCPUs (AMD EPYC, Intel Xeon).", "optB88-vdW single point on a slab, with a search for lower electronic states, 2 runs (72 to 86 atoms): 43 to 59 s each on 16 vCPUs (AMD EPYC).", "RPBE single point on a slab, with a search for lower electronic states, 2 runs (72 to 86 atoms): 34 to 35 s each on 16 vCPUs (AMD EPYC).", "rev-vdW-DF2 force constants of an adsorbate by finite differences in the DFT code, 3 runs (86 atoms): 467 to 523 s each on 16 vCPUs (AMD EPYC)."]}